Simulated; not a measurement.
{"property": "migration barrier of a dopant or an impurity", "host": "BN", "host_structure": "hexagonal", "guest": "Hf", "defect": "interstitial Hf", "charge": 2, "unpaired_electrons": 2, "choice_of_charge": "A rough first look in r²SCAN tried the charges +4, +3 and +2. This one was taken as the lowest of those over part of the gap. It needn't be the stable one at a given Fermi level.", "definition": "The highest point of the lowest path that was found on which the guest can travel without end in at least one direction, counted from the defect's lowest form (a form is a relaxed local minimum), at a fixed charge and spin. As for diffusion in equilibrium, the path needn't pass through that form, though a guest that starts there has to get out of it first. The guest may take a host atom's site while that atom stays beside it (within 3.3 Å for the lowest form, unless the path has a lower one, and about 4.7 Å on the way, or 0.3 Å more in the larger cell). It leaves out the energy to form the defect, and any trapping at others.", "method": "Plane-wave PAW DFT in our DFT code, on the host's measured lattice (Wyckoff, Crystal Structures, volume 1, 1963), with the supercell fixed and all atoms free, but for one far atom in each layer, whose two coordinates along the layer were fixed to keep the layers in register. Forms were relaxed from many starts and joined by climbing-image elastic bands, in r²SCAN at 420 eV, in 128 sites with one mean-value k-point. The search then went on from its low forms and hops in 432 sites with the Γ point. In all it took 144 relaxations and 103 bands in r²SCAN. r²SCAN's barrier is from single points on the deciding structures, at 520 eV with one mean-value k-point. HSE06's adds to each of those the change from r²SCAN to HSE06 in the 128-site cell, where both relaxed the forms and the bands. HSE06 had no search of its own. The number of unpaired electrons was held, and a path on which it changes could be lower. A charged cell has a uniform background, and no correction, which would nearly cancel in a barrier. There is no zero-point, thermal, spin–orbit or added dispersion term.", "known_errors": "Against measured barriers of interstitials, r²SCAN missed 13 in covalent semiconductors, mostly silicon, by 0.11 eV on average (at worst 0.75 too low); 5 of H, Li and He in TiO₂, SnO₂ and In₂O₃ by 0.42 eV on average (at worst 1.15 too low); and 10 loosely measured ones, most in nitrides, by 0.43 eV on average (at worst 1.15 too low). HSE06 did about as well. None was of a halogen or in HfO₂, ZrO₂ or Al₂O₃, and a measured barrier can include trapping or be along a harder direction. The search can miss a lower form or path. A second one, with other random starts and twice the effort, moved 3 of 97 barriers by over 0.1 eV. VASP, on the same structures, came within 0.02 eV of 18 r²SCAN barriers of closed-shell defects in hosts with a gap, on average, and 0.11 at worst.", "migration_barrier_eV": {"r2SCAN": 0.89, "HSE06": 0.97}, "r2SCAN_barrier_is_for_travel": "within the (0 0 1) plane", "directions": {"about": "These are r²SCAN's as relaxed, and those by extent count from form A. Directions and planes are in the conventional cell, and stand for their equivalents, which together may span more dimensions than one path does. All but the lowest had a lighter search, and so are upper bounds.", "r2SCAN_barriers_by_extent_of_travel_eV": {"within the (0 0 1) plane": 0.9}}, "path": {"about": "Structures and energies here are r²SCAN's as relaxed, before the final single points, and energies count from form A. A letter stands for all of a form's copies by symmetry, and a hop may be taken either way. Up to five of the lowest forms are listed, with those on the path. Other atoms than those named may lie well off their sites.", "forms": {"A": {"r2SCAN_energy_eV": 0.0, "is": "Hf between the sites. Nearest to the guest are 6 N at 2.39 Å and at least 6 B at 2.50 to 2.54 Å."}}, "hops": [{"hop": 1, "between": ["A", "A"], "largest_moves": "Hf by 2.5 Å", "r2SCAN_energies_along_it_eV": [0.0, 0.29, 0.9, 0.57, 0.08, 0.0], "is_the_highest": true, "its_moments_or_occupations_change_on_the_way": true}], "a_sequence_of_hops_that_repeats": [1], "at_the_highest_saddle": "Nearest to the guest are 2 N at 2.29 Å, 2 B at 2.33 Å, 4 N at 2.58 to 2.64 Å and at least 4 B at 2.79 to 2.86 Å."}, "other_spins_with_energies_over_this_lowest_form": [{"unpaired_electrons": 0, "is_a_closed_shell": true, "lowest_form_eV": {"r2SCAN_in_the_smaller_cell": 0.44}, "top_of_its_path_eV": {"r2SCAN_in_the_smaller_cell": 0.88}}], "r2SCAN_as_relaxed_by_sites_in_the_supercell_eV": {"128": 0.9, "432": 0.9, "128, for the larger cell's form and saddle": 0.9}, "structures": {"about": "The cells are the host's measured ones. The atoms are those within 4.5 Å of the guest, in Å from it, as r²SCAN relaxed them. The saddle needn't lie beside the lowest form.", "space_group": "P6_3/mmc (194)", "conventional_cell_ang": [[2.504, 0.0, 0.0], [-1.252, 2.169, 0.0], [0.0, 0.0, 6.661]], "supercell_ang": [[15.024, 0.0, 0.0], [-7.512, 13.011, 0.0], [0.0, 0.0, 19.983]], "lowest_form": ["Hf 0.00 0.00 0.00", "N 0.00 -1.43 -1.91", "N 0.00 1.43 1.91", "N -1.24 -0.72 1.91", "N 1.24 0.72 -1.91", "N 1.25 -0.72 1.90", "N -1.25 0.72 -1.90", "B 0.01 -1.50 2.00", "B -1.30 -0.74 -2.00", "B 1.30 0.74 2.00", "B -0.01 1.50 -2.00", "B 1.28 -0.74 -2.06", "B -1.28 0.74 2.06", "B -0.01 -2.91 -1.81", "B 2.52 1.47 -1.81", "B 0.01 2.92 1.81", "B -2.52 -1.46 1.81", "N 2.50 -1.44 -1.87", "N -2.50 1.45 1.87", "B 2.54 -1.46 1.82", "B -2.54 1.47 -1.82", "N -2.53 -1.45 -1.91", "N 0.00 -2.92 1.91", "N 2.53 1.45 1.91", "N -0.01 2.92 -1.91", "N 1.24 -3.61 -1.76", "N 3.75 0.73 -1.75", "N -1.25 3.61 1.76", "N -3.75 -0.73 1.76", "N -1.26 -3.61 -1.76", "N 1.26 3.61 1.76", "N 2.50 2.90 -1.76", "N -2.50 -2.89 1.76", "N 2.51 -2.89 1.77", "N 3.76 -0.73 1.77", "N -3.76 0.73 -1.77", "N -2.51 2.90 -1.77", "B 2.50 -2.90 -1.79", "B 3.76 -0.72 -1.79", "B -3.77 0.72 1.79", "B -2.50 2.90 1.79", "B -2.52 -2.90 -1.81", "B 2.52 2.90 1.81", "B -1.25 -3.63 1.81", "B 1.25 3.64 -1.81", "B 1.26 -3.63 1.82", "B 3.78 0.72 1.82", "B -3.78 -0.72 -1.82", "B -1.27 3.64 -1.82"], "highest_saddle": ["Hf 0.00 0.00 0.00", "N -0.67 -0.36 -2.16", "N 0.66 0.36 2.16", "B 0.61 0.37 -2.22", "B -0.61 -0.37 2.22", "N 1.81 -0.35 -1.81", "N -1.81 0.36 1.81", "N 0.57 1.78 -1.86", "N -0.57 -1.78 1.86", "B -0.68 -1.84 -1.99", "B 0.68 1.84 1.99", "B 1.95 -0.38 2.05", "B -1.95 0.38 -2.05", "B 1.84 -1.83 -1.80", "B -1.85 1.83 1.80", "N 0.58 -2.52 -1.81", "N -0.58 2.53 1.82", "B 0.69 -2.54 1.90", "B -0.69 2.55 -1.90", "N 1.93 -1.82 1.98", "N -1.93 1.82 -1.98", "B 3.10 0.37 -1.71", "B -3.10 -0.37 1.71", "B 1.85 2.53 -1.74", "B -1.85 -2.53 1.74", "N -1.92 -2.54 -1.89", "N 1.92 2.54 1.90", "N 3.17 0.36 1.91", "N -3.17 -0.36 -1.91", "N 3.08 1.80 -1.69", "N -3.09 -1.80 1.69", "B 3.17 1.81 1.87", "B -3.18 -1.81 -1.87", "N 3.09 -2.53 -1.69", "N -3.09 2.53 1.70", "B 0.59 -3.99 -1.73", "B -0.59 3.99 1.73", "N 0.66 -3.97 1.77", "N -0.67 3.97 -1.77", "B 3.18 -2.54 1.85", "B -3.19 2.54 -1.85"]}, "warnings_in_any_run_including_those_set_aside": {"cutoff_below_recommended": "The cutoff of 420 eV is below the recommended 500 eV.", "changed_orbitals": "An atom's p, d or f electrons moved to other orbitals or atoms between two SCF runs.", "lost_moment": "An atom or the cell lost its initial magnetic moment.", "changed_spin": "The magnetic moment of an atom or the cell changed by 0.1 Bohr magnetons between two SCF runs.", "neb_electronic_states": "The barrier may be based on energies from two different electronic states.", "barrier_in_doubt": "The path is highest at an end point, so it has no barrier, to the accuracy of force_tolerance.", "neb_end_point": "The last end point is at least 0.010 eV higher than another geometry on the same side of the energy maximum, so the barrier from this end point is underestimated."}, "run_times": ["a first look at one charge, with several r²SCAN relaxations side by side, in our DFT code (129 atoms): 236 s on 16 vCPUs (AMD EPYC).", "a stretch of the search, which is many r²SCAN relaxations and elastic bands, in our DFT code, 7 runs (129 to 433 atoms): 787 to 6,679 s each on 16 vCPUs (AMD EPYC, Intel Xeon).", "r²SCAN single point, in our DFT code, 6 runs (129 atoms): 13 to 46 s each on 16 vCPUs (AMD EPYC, Intel Xeon).", "a stretch of the search, which is many r²SCAN relaxations and elastic bands, in our DFT code, 2 runs (433 atoms): 3,811 to 7,700 s each on 32 vCPUs (AMD EPYC).", "r²SCAN single point, at the higher cutoff and on the finer mesh, in our DFT code, 4 runs (433 atoms): 129 to 332 s each on 16 vCPUs (AMD EPYC, Intel Xeon).", "relaxations in r²SCAN and then in HSE06, in our DFT code, 2 runs (129 atoms): 230 to 346 s each on 16 vCPUs (AMD EPYC, Intel Xeon).", "elastic bands in r²SCAN and then in HSE06, with their ends' relaxations, in our DFT code, 2 runs (129 atoms): 1,200 to 2,291 s each on 16 vCPUs (AMD EPYC, Intel Xeon).", "HSE06 single point, in our DFT code, 2 runs (129 atoms): 101 to 166 s each on 16 vCPUs (AMD EPYC, Intel Xeon).", "r²SCAN single points that test a closed shell against spin-polarised states, in our DFT code (433 atoms): 1,251 s on 16 vCPUs (Intel Xeon).", "r²SCAN and HSE06 single points that test a closed shell against spin-polarised states, in our DFT code, 2 runs (129 atoms): 657 to 1,089 s each on 16 vCPUs (Intel Xeon)."]}